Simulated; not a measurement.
{"formula": "Ca8AgN4", "space_group": "I4/m", "property": "a calculation that gave no result", "of": {"calculation": "magnetocrystalline anisotropy", "settings": {"functional": "r2SCAN", "self-consistent": false}}, "method": {"name": "magnetocrystalline anisotropy, for the crystal as relaxed in r²SCAN", "program": "dft"}, "caution": "The crystal's structure or ground state is in some doubt; see the notes after the results.", "structure": {"cell": {"a": 12.467, "c": 3.593}, "sites": [["Ag", "2a", 0, 0, 0], ["Ca", "8h", 0.0429, 0.3357, 0], ["Ca", "8h", 0.3046, 0.3476, 0], ["N", "8h", 0.1542, 0.6691, 0]], "relaxed_in": "r²SCAN", "starting_structure": "a calculated one from the Alexandria database"}, "ground_state": {"method": "r²SCAN", "program": "dft", "energy_above_hull_meV_per_atom": 71, "magnetic_order": "ferromagnetic", "kind_of_order_is_decided_in_this_method": false}, "notes_on_the_results": {"notes": ["The anisotropy is not settled, since the spins' response to spin–orbit coupling could not be solved.", "The remaining notes are on the crystal's structure and ground state.", "The magnetic order is undecided, since no order with opposed spins was tried. DFT often gives a metal weak moments that the real one lacks, so this one's may not be real."]}, "run_times": {"this_calculation": ["r²SCAN single point with force-theorem magnetic anisotropy, stopped by an error (13 atoms, 135 k-points, spin-polarised): 30 s on 16 vCPUs (AMD EPYC)."]}}